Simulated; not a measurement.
{"formula": "MgIn2S4", "space_group": "Imma", "property": "the elastic constants, and the bulk, shear and Young's moduli", "method": {"name": "small strains, starting from the crystal as relaxed in optB88-vdW", "program": "VASP 6.6.1", "run_in": "optB88-vdW", "as_run": ["VASP strained the relaxed crystal, in optB88-vdW."], "by_quantity": ["elastic constant C₁₁, elastic constant C₁₂, elastic constant C₁₃, elastic constant C₃₃, elastic constant C₄₄, elastic constant C₆₆: optB88-vdW; in the model cell's axes, which needn't be the real crystal's"], "in_general": "The cell is strained slightly along each independent direction, its atoms are relaxed, and the elastic constants are read from the stresses, in the ground state's own method and magnetic order. The moduli are Hill's means for a dense polycrystal at 0 K. They say how a perfect crystal gives at first, and nothing of when it yields or breaks. Our DFT code, VASP or ABINIT gives the forces and stresses, and our own scripts fit the constants to them. Outside our DFT code they also relax the atoms, and they correct VASP's stress for its cutoff.", "caveats": ["The real crystal is a cubic spinel that is mostly inverse, with Mg and In mixed on the octahedral sites. This is an ordered model of the wholly inverse one, in Imma, whose a and b axes lie at 45° to the cube's."]}, "notes": ["VASP strained the relaxed crystal, in optB88-vdW."], "structure": {"cell": {"a": 7.703, "b": 7.627, "c": 10.79}, "sites": [["Mg", "4a", 0, 0, 0], ["In", "4c", 0.25, 0.25, 0.25], ["In", "4e", 0, 0.25, 0.615], ["S", "8h", 0, 0.0116, 0.2404], ["S", "8i", 0.2262, 0.25, 0.0078]], "relaxed_in": "optB88-vdW", "starting_structure": "a guess, made by putting its elements into the structure of NiFe2O4 from the Materials Project"}, "values": {"bulk_modulus_in_GPa": 67, "shear_modulus_in_GPa": 26, "Young's_modulus_in_GPa": 68}, "notes_on_the_results": {"notes": ["Elastic constants in GPa (atoms relaxed under strains of about 1%, x along a and y in the plane of a and b): C₁₁ = 117, C₁₂ = 33.7, C₁₃ = 58.9, C₂₂ = 105, C₂₃ = 57.3, C₃₃ = 86.3, C₄₄ = 37.8, C₅₅ = 39.4, C₆₆ = 13.7.", "A polycrystal, by Hill's mean: bulk modulus 67.5 GPa, shear modulus 25.6 GPa, Young's modulus 68.3 GPa, Poisson's ratio 0.33."]}, "run_times": {"this_calculation": ["The learned potential PET-OMat, finite-difference Hessian to precondition DFT's relaxation, 7 runs (14 atoms): 8 to 12 s each on 4 vCPUs (AMD EPYC), summing to 69 s.", "VASP, optB88-vdW relaxation in a fixed cell for the elastic constants, 7 runs (14 atoms, 192 k-points): from 9.6 min (2 steps) to 24 min (3 steps) on 16 vCPUs, summing to 2.2 h.", "Together these used 35 vCPU-hours."]}}